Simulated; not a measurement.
{"formula": "LiYPt2Ge2", "space_group": "P-3m1", "property": "relaxed structure and formation energy", "method": {"name": "r²SCAN", "program": "our DFT code", "known_error": "On alloys and other crystals with few anions or none in our tests, it missed measured formation enthalpies by 0.05 eV per atom and volumes by 1.5% on average. Its competing phases and elements may have used any of our builds. Put on one zero, their energies agreed within 0.13 meV per atom in nine of ten, but about one magnetic run in fifty ended in another state."}, "notes": ["A learned potential took the relaxation's first steps, and DFT finished it. No distortion of lower symmetry was looked for, except any that an order of spins or orbitals brings, so the crystal may be unstable against one.", "The values with spin–orbit coupling rest on a further run, with no atom moved. All the others leave it out. In our tests on six compounds, our DFT code and VASP differed by 0.01 eV per atom on average in the coupling's effect on the formation energy.", "The hull is built from a list of measured and predicted phases of these elements, in the same method. Most of those were relaxed by a learned potential and then loosely by DFT, which in a few left the potential's cell as it was.", "In our tests the cohesive energies of 22 transition metals missed by 0.4 eV per atom on average, and a compound carries its elements' errors in proportion.", "The states at the Fermi level are averaged over about 0.1 eV.", "Our list of phases has no other structure of this formula, so none was compared."], "structure": {"cell": {"a": 4.285, "c": 6.623}, "sites": [["Li", "1a", 0, 0, 0], ["Y", "1b", 0, 0, 0.5], ["Pt", "2d", "1/3", "2/3", 0.2085], ["Ge", "2d", "1/3", "2/3", 0.8038]], "relaxed_in": "r²SCAN", "before_relaxation": {"source": "a calculated one from the Alexandria database", "space_group": "P-3m1", "cell": {"a": 4.355, "c": 6.487}, "sites": [["Li", "1a", 0, 0, 0], ["Y", "1b", 0, 0, 0.5], ["Pt", "2d", "1/3", "2/3", 0.2116], ["Ge", "2d", "1/3", "2/3", 0.7969]]}}, "values": {"formation_energy_eV_per_atom": -0.937, "energy_above_hull_meV_per_atom": 8, "cohesive_energy_eV_per_atom": 5.07, "band_gap_eV": 0.0, "states_at_fermi_level_per_eV_per_atom": 0.47, "unenhanced_sommerfeld_coefficient_mJ_per_K2_per_mol_of_atoms": 1.11, "density_g_per_cm3": 9.95, "volume_Å3_per_atom": 17.55, "magnetic_order": "none", "formation_energy_with_spin_orbit_eV_per_atom": -0.922, "band_gap_with_spin_orbit_eV": 0.0, "states_at_fermi_level_with_spin_orbit_per_eV_per_atom": 0.46, "dimensions_of_bonding": 3, "is_polar": false, "nearest_neighbours_Å": {"Pt–Ge": 2.48, "Li–Ge": 2.79, "Y–Pt": 3.14}, "neighbours": {"Li": "6 Ge at 2.79 Å, 6 Pt at 2.83 Å and 2 Y at 3.31 Å", "Y": "6 Pt at 3.14 Å, 6 Ge at 3.19 Å and 2 Li at 3.31 Å", "Pt": "4 Ge (3 at 2.48 and 1 at 2.68 Å), 3 Li at 2.83 Å and 3 Y at 3.14 Å", "Ge": "4 Pt (3 at 2.48 and 1 at 2.68 Å), 3 Li at 2.79 Å and 3 Y at 3.19 Å"}, "shortest_distances_of_other_pairs_Å": {"Ge–Ge": 3.59, "Pt–Pt": 3.71}, "lowest_mixture_of_other_formulas": [{"formula": "YPtGe", "space_group": "Pmmn", "share_of_atoms": 0.5, "formation_energy_eV_per_atom": -1.237, "structure_is_by_analogy": true}, {"formula": "Li3Pt2Ge2", "space_group": "R-3m", "share_of_atoms": 0.224, "formation_energy_eV_per_atom": -0.67, "structure_is_by_analogy": true}, {"formula": "Li4Pt7Ge6", "space_group": "Im-3m", "share_of_atoms": 0.218, "formation_energy_eV_per_atom": -0.671, "structure_is_from": "Alexandria"}, {"formula": "Li3Pt2Ge4", "space_group": "C2/m", "share_of_atoms": 0.058, "formation_energy_eV_per_atom": -0.534, "structure_is_from": "Alexandria"}], "energy_above_that_mixture_meV_per_atom": 8}, "notes_on_the_results": {"notes": ["The formation energy is relative to bcc Li, hcp Y (ferromagnetic in r²SCAN, unlike the real metal; the moments lower that metal by about 40 meV per Y atom), fcc Pt and diamond Ge.", "The relaxed crystal is itself among the listed phases, one from Alexandria.", "No lower state came from starting with parallel spins."]}, "run_times": {"relaxation_and_ground_state": ["The learned potential PET-MAD, first guess at the structure, which DFT may not use (6 atoms): 12 s on 4 vCPUs (Intel Xeon).", "Our DFT code, r²SCAN single point, 5 runs (6 atoms): from 7 s (108 k-points, spin-polarised) to 20 s (384 k-points, spin-polarised, light settings) on 4 vCPUs, summing to 56 s.", "Our DFT code, r²SCAN relaxation (6 atoms, 450 k-points, 9 steps): 26 s on 4 vCPUs (Intel Xeon).", "Our DFT code, r²SCAN relaxation (6 atoms, 972 k-points, 5 steps): 11 s on 16 vCPUs (Intel Xeon).", "Our DFT code, r²SCAN single point with band energies (6 atoms, 450 k-points, bands at 254 k-points): 32 s on 4 vCPUs (Intel Xeon).", "Our DFT code, r²SCAN single point with density of states (6 atoms, 240 k-points, 1,920-point k-mesh for the density of states): 20 s on 4 vCPUs (Intel Xeon).", "Our DFT code, r²SCAN+SOC single point with density of states (6 atoms, 240 k-points, 1,920-point k-mesh for the density of states): 26 s on 16 vCPUs (Intel Xeon).", "Together these used 20 vCPU-minutes."]}}